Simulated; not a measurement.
{"material": "amorphous Ge₅₆Ti₄₄ oxide", "family": "optical oxide films and glasses", "design": {"base": "Ge", "second": "Ti", "second_percent": 44, "third": null, "third_percent": 0, "fourth": null, "fourth_percent": 0}, "nominal_atomic_percent": {"Ge": 18.67, "O": 66.67, "Ti": 14.67}, "method": "One cell of this glass, which learned potentials quenched from the melt and DFT then relaxed. One cell's values scatter about the glass's. Springs kept the hot anions from pairing. So fast a quench leaves more disorder than a real glass has, and the composition may really crystallise or unmix. VASP then calculated the cells in r²SCAN+rVV10 at one k-point, without spin. A cell counts as relaxed if no force is over 0.15 eV/Å. A learned potential proposes how the ions follow a strain or a field, and directions in which it slides are pinned. That can leave one cell's modulus a fifth too high. The moduli are Voigt's averages, an upper bound. Neighbours are counted within 1.32 times the cation's usual distance to its three nearest anions, and their means are over the cations. The mean bond length averages each kind of bond's median. The formation energy is from the elements' crystals and molecules, whose runs had their own cutoff and k-meshes, with no correction. The electrons' responses are plain r²SCAN's. The spectrum is of independent electrons on a finer mesh, with the empty bands raised by HSE06's shift. Tauc's line is fitted where α is 30,000 to 200,000 per cm, and no gap is given where it ends well below the cells' lowest transitions. The index is at 633 nm, from ε∞ in a finite field, with that spectrum's dispersion.", "check_against_measurements": {"summary": "Against measurements on dense films and bulk glasses of oxides and oxynitrides, this method's mean error, and its root-mean-square error in a change, were: density 1% low and 5% (45 cases); Young's modulus 18% low and 21% (29 cases); index 1% high and 3% (34 cases); dielectric constant κ 3% low and 37% (76 cases); Tauc gap 13% low and 23% (31 cases, and 1 with no value). Over amorphous materials of all sorts, they were 1% high and 2% for 50 bond lengths, and 1% high and 13% for 53 coordination numbers. No formation energy or thermal conductivity was compared.", "properties": {"density": {"bar": "met", "least_change_taken_as_resolved": "12%"}, "Young's modulus": {"bar": "missed, with an error in a change of 21% (23% among films), against a bar of 11% and 64% for predicting no change", "least_change_taken_as_resolved": "26%"}, "refractive index": {"bar": "missed, with an error in a change of 4.1% among films, against a bar of 3.5% and 19% for predicting no change", "least_change_taken_as_resolved": "7%"}, "dielectric constant κ": {"bar": "missed, with an error in a change of 37% (45% among films), against a bar of 15% and 90% for predicting no change", "least_change_taken_as_resolved": "57%"}, "Tauc gap": {"bar": "missed, with an error in a change of 23%, against a bar of 9% and 39% for predicting no change", "least_change_taken_as_resolved": "26%"}, "mean bond length": {"bar": "missed, with an error in a change of 2.7% among films, against a bar of 2% and 22% for predicting no change", "least_change_taken_as_resolved": "4%"}, "mean coordination number": {"bar": "missed, with an error in a change of 13% (15% among films), against a bar of 10% and 69% for predicting no change", "least_change_taken_as_resolved": "17%"}}}, "atoms_in_the_cell": {"Ge": 19, "O": 68, "Ti": 15}, "density_g_per_cm3": 3.951, "youngs_modulus_gpa": 80.254, "mean_coordination": 4.676, "mean_bond_length_angstrom": 1.827, "formation_energy_ev_per_atom": -2.377, "static_dielectric_constant": 11.111, "refractive_index": 1.961, "tauc_gap_ev": 4.591, "bulk_modulus_gpa": 57.397, "shear_modulus_gpa": 31.672, "electronic_dielectric_constant": 3.696, "hse06_gap_between_levels_at_gamma_ev": 4.229, "failures": [], "structure_from_the_learned_potential": {"cubic_cell_side_angstrom": 11.042, "positions_angstrom": {"Ge": [[10.577, 5.334, 10.154], [0.494, 0.741, 3.46], [2.058, 0.212, 10.065], [7.788, 10.293, 6.367], [4.47, 3.658, 0.995], [9.81, 8.902, 8.506], [3.863, 6.571, 0.812], [7.591, 10.679, 1.726], [6.372, 1.453, 4.153], [5.338, 8.575, 3.055], [5.012, 4.09, 6.466], [6.938, 8.013, 8.362], [0.824, 8.601, 4.22], [7.005, 4.134, 4.285], [4.943, 4.874, 9.456], [8.031, 3.947, 8.554], [10.366, 10.788, 0.371], [1.553, 5.82, 2.843], [4.093, 9.271, 8.558]], "O": [[0.695, 6.5, 9.639], [9.465, 10.158, 7.27], [10.926, 3.339, 1.923], [7.504, 0.413, 7.758], [5.844, 1.532, 9.567], [3.598, 3.558, 5.574], [9.932, 1.757, 7.216], [8.257, 7.531, 2.386], [10.681, 4.023, 5.269], [4.706, 6.375, 10.262], [8.641, 6.594, 5.307], [8.497, 4.166, 6.86], [8.199, 4.707, 3.215], [4.454, 5.072, 7.795], [9.641, 5.738, 0.572], [8.364, 9.771, 4.78], [1.167, 10.187, 3.618], [9.685, 10.308, 9.732], [10.263, 1.301, 4.518], [1.812, 1.831, 3.911], [6.222, 9.655, 1.968], [10.332, 1.345, 10.541], [6.406, 7.753, 4.135], [1.372, 2.944, 6.879], [6.3, 0.278, 5.541], [9.22, 9.996, 1.5], [10.827, 5.783, 2.772], [6.103, 5.067, 5.447], [7.005, 8.788, 6.798], [4.887, 5.233, 1.579], [8.424, 3.269, 0.762], [10.252, 8.203, 3.671], [11.011, 8.067, 0.792], [7.561, 0.517, 0.222], [7.784, 2.589, 4.917], [3.973, 3.723, 10.345], [2.94, 8.129, 7.923], [1.004, 10.144, 11.006], [4.503, 1.098, 4.132], [1.279, 0.526, 8.533], [5.556, 8.58, 9.223], [4.751, 10.379, 7.316], [8.371, 8.235, 9.331], [0.351, 3.822, 10.31], [0.554, 8.831, 8.769], [6.049, 2.822, 7.092], [3.778, 1.747, 7.861], [5.811, 2.553, 1.037], [7.469, 0.889, 2.937], [1.041, 8.585, 5.945], [6.635, 4.247, 9.603], [5.698, 3.093, 3.676], [7.192, 6.36, 7.788], [1.398, 5.867, 6.669], [2.119, 4.576, 3.947], [2.617, 0.151, 5.881], [10.119, 7.375, 7.457], [4.28, 9.369, 4.247], [4.269, 7.757, 2.027], [9.324, 5.149, 8.927], [2.117, 1.642, 11.034], [0.083, 0.817, 1.753], [2.291, 5.726, 1.274], [2.831, 7.874, 10.958], [3.527, 10.357, 9.816], [3.29, 2.937, 2.042], [1.9, 7.39, 3.575], [8.356, 2.378, 9.234]], "Ti": [[8.828, 6.094, 6.983], [7.093, 2.208, 10.906], [9.626, 2.614, 5.622], [9.386, 4.281, 1.831], [9.96, 7.273, 2.005], [9.266, 0.816, 8.584], [2.199, 1.374, 7.209], [5.591, 1.198, 7.927], [0.493, 2.438, 0.424], [8.207, 8.002, 4.214], [4.275, 10.703, 5.403], [1.421, 4.331, 5.75], [1.193, 8.135, 10.518], [1.237, 7.572, 7.385], [3.347, 2.709, 3.799]]}}, "structure_relaxed_by_dft": {"cubic_cell_side_angstrom": 11.022, "positions_angstrom": {"Ge": [[10.414, 5.278, 10.064], [0.495, 0.762, 3.435], [2.067, 0.199, 10.088], [7.776, 10.274, 6.364], [4.481, 3.678, 1.043], [9.781, 8.868, 8.484], [3.824, 6.587, 0.814], [7.569, 10.662, 1.709], [6.368, 1.444, 4.142], [5.298, 8.562, 3.059], [5.046, 4.111, 6.512], [6.908, 7.947, 8.362], [0.808, 8.6, 4.175], [7.008, 4.129, 4.283], [4.936, 4.86, 9.492], [7.798, 3.851, 8.344], [10.337, 10.757, 0.361], [1.532, 5.798, 2.836], [4.076, 9.241, 8.571]], "O": [[0.579, 6.46, 9.609], [9.45, 10.146, 7.258], [0.024, 3.392, 1.926], [7.504, 0.426, 7.761], [5.808, 1.502, 9.605], [3.679, 3.545, 5.573], [9.942, 1.76, 7.207], [8.193, 7.506, 2.376], [10.681, 3.995, 5.198], [4.775, 6.365, 10.312], [8.624, 6.576, 5.28], [8.546, 4.164, 6.732], [8.211, 4.68, 3.204], [4.421, 5.068, 7.828], [9.591, 5.688, 0.576], [8.322, 9.752, 4.762], [1.17, 10.18, 3.552], [9.639, 10.26, 9.712], [10.227, 1.287, 4.496], [1.811, 1.836, 3.946], [6.193, 9.655, 1.99], [10.317, 1.317, 10.461], [6.359, 7.71, 4.13], [1.403, 2.946, 6.85], [6.297, 0.304, 5.572], [9.193, 9.967, 1.496], [10.779, 5.778, 2.795], [6.11, 5.068, 5.451], [7.016, 8.752, 6.81], [4.81, 5.264, 1.674], [8.568, 3.173, 0.78], [10.213, 8.198, 3.634], [10.947, 8.051, 0.779], [7.561, 0.534, 0.204], [7.759, 2.564, 4.918], [3.928, 3.732, 10.381], [2.928, 8.118, 7.883], [0.993, 10.102, 10.988], [4.503, 1.088, 4.152], [1.36, 0.549, 8.522], [5.539, 8.54, 9.232], [4.765, 10.368, 7.354], [8.363, 8.147, 9.315], [0.27, 3.789, 10.218], [0.554, 8.81, 8.743], [6.233, 2.984, 7.301], [3.898, 1.822, 7.689], [5.902, 2.672, 1.036], [7.466, 0.898, 2.916], [0.998, 8.612, 5.908], [6.623, 4.237, 9.656], [5.694, 3.092, 3.664], [7.124, 6.3, 7.734], [1.365, 5.868, 6.62], [2.145, 4.569, 3.944], [2.605, 0.133, 5.891], [10.107, 7.347, 7.422], [4.274, 9.358, 4.284], [4.202, 7.831, 1.986], [9.162, 5.075, 8.855], [2.095, 1.655, 0.003], [0.035, 0.855, 1.731], [2.238, 5.734, 1.248], [2.803, 7.822, 10.852], [3.552, 10.35, 9.836], [3.331, 2.874, 2.064], [1.891, 7.365, 3.581], [8.319, 2.384, 9.181]], "Ti": [[8.802, 6.069, 6.971], [7.169, 2.261, 10.894], [9.616, 2.604, 5.609], [9.449, 4.258, 1.865], [9.894, 7.247, 1.983], [9.282, 0.835, 8.592], [2.255, 1.396, 7.188], [5.646, 1.179, 7.971], [0.47, 2.456, 0.393], [8.166, 7.978, 4.202], [4.274, 10.689, 5.439], [1.403, 4.326, 5.711], [1.134, 8.061, 10.469], [1.221, 7.572, 7.325], [3.371, 2.699, 3.825]]}}, "run_times": ["melt and quench on the learned potential PET-MAD-S 1.6 (with VASP's single points, to correct its pressure), 6 runs (102 atoms): 5,621 to 11,117 s each on 4 vCPUs (AMD EPYC, Intel Xeon).", "r²SCAN+rVV10 relaxation in VASP, 6 runs (102 atoms): 850 to 3,802 s each on 16 vCPUs (AMD EPYC, Intel Xeon).", "r²SCAN response to a field in VASP, 4 runs (102 atoms): 1,979 to 2,635 s each on 16 vCPUs (AMD EPYC, Intel Xeon).", "r²SCAN+rVV10 force constants in VASP, 4 runs (102 atoms): 1,360 to 2,421 s each on 16 vCPUs (AMD EPYC, Intel Xeon).", "r²SCAN+rVV10 elastic constants in VASP, 6 runs (102 atoms): 1,976 to 6,214 s each on 16 vCPUs (AMD EPYC, Intel Xeon).", "HSE06 levels in VASP, 4 runs (102 atoms): 368 to 459 s each on 16 vCPUs (AMD EPYC).", "r²SCAN optical spectrum in VASP, 4 runs (102 atoms): 670 to 1,221 s each on 16 vCPUs (AMD EPYC, Intel Xeon)."]}